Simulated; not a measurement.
{"formula": "Li3VCl6", "space_group": "C2", "property": "refractive index and optical absorption", "method": {"name": "r²SCAN+U by independent particles, moved to HSE06's gap, without excitons, local fields, phonons or spin–orbit coupling", "program": "dft", "known_error": "We have no test on magnets, and in our tests on 54 other crystals with direct gaps over 1.2 eV, it missed the refractive index measured below the gap by 3% on average."}, "notes": ["In a magnet one shift for all transitions is crude, and those within an ion's own shell, which colour many such crystals, are missing.", "The onsets share the error of HSE06's gap. In our tests on 44 magnetic insulators of 3d metals, HSE06 missed the measured gap, mostly an edge of absorption, by 0.7 eV on average, and was usually too wide.", "Coordinates of k are in the reciprocal axes of the conventional cell.", "The remaining notes are on the crystal's structure and ground state.", "In our tests on five chlorides and bromides, the gap in r²SCAN with a U was up to 1.5 eV too narrow.", "r²SCAN+U can choose the wrong magnetic order, or give one to a crystal that really has none."], "caution": "The crystal's structure or ground state is in some doubt; see the notes after the results.", "values": {"refractive_index_at_long_wavelengths": 1.77, "electronic_permittivity": 3.15, "refractive_index_at_589_nm": 1.81, "refractive_index_at_589_nm_by_polarisation": {"at 7° from c": 1.79, "nearly perpendicular to the bc plane": 1.81, "along b": 1.83}, "birefringence_at_long_wavelengths": 0.029, "birefringence_at_589_nm": 0.034, "abbe_number": 27, "onset_of_direct_absorption_at_1_per_μm_eV": 3.08, "onset_above_band_gap_eV": 0.16, "onset_of_direct_absorption_at_10_per_μm_eV": 5.6, "direct_absorption_at_589_nm_per_μm": 0, "efficiency_of_an_ideal_solar_cell_0.5_μm_thick_by_direct_absorption_percent": 1.7}, "structure": {"cell": {"a": 6.303, "b": 10.743, "c": 6.293, "beta": 109.5}, "sites": [["Li", "2a", 0, 0, 0], ["Li", "2a", 0, 0.3346, 0], ["Li", "2b", 0, 0.5097, 0.5], ["V", "2a", 0, 0.6697, 0], ["Cl", "4c", 0.2266, 0.5117, 0.2375], ["Cl", "4c", 0.2366, 0.8299, 0.226], ["Cl", "4c", 0.2391, 0.6649, 0.7723]], "relaxed_in": "r²SCAN+U (U = 1 eV on V)", "starting_structure": "a calculated one, made by putting other elements into a structure from the Materials Project or the Crystallography Open Database and relaxing it with the learned potential PET-OMat"}, "ground_state": {"method": "r²SCAN+U", "program": "dft", "energy_above_hull_meV_per_atom": 7, "magnetic_order": "ferromagnetic", "kind_of_order_is_decided_in_this_method": false}, "notes_on_the_results": {"notes": ["Every transition is moved up by 1.44 eV, which makes the least direct gap 2.99 eV, as in HSE06. The band gap in HSE06 is 2.92 eV, and without phonons nothing is absorbed between the two.", "The transition across r²SCAN+U's least direct gap, at the zone-boundary point k = (0, 1, 0), is forbidden or nearly so: its Kane energy 2|p|²/m is under 0.01 eV. No transition at that point up to 3.0 eV higher has a mean Kane energy of 1 eV.", "The polarisations' onsets lie close together: their spread, from where one reaches 1 per μm to where all do, is 0.04 eV.", "Up to 10 eV, the mean ε₂, smoothed by 0.1 eV, has peaks of 0.58 at 4.2 eV, 0.63 at 4.7 eV, 3.0 at 7.3 eV and 0.86 at 9.1 eV.", "Sunlight (AM1.5G) offers 2.3 mA/cm² above the band gap of 2.92 eV, of which a film 500 nm thick on a mirror, with no reflection at its front, absorbs 0.7 by direct transitions. With only the radiative loss of a perfect absorber with that gap, a film's efficiency would be 1.7%.", "The remaining notes are on the crystal's structure and ground state.", "The magnetic order is undecided, since the lowest states are too close to rank with confidence.", "The gap depends on the order: in r²SCAN+U and on the same k-points, another state, with opposed spins and no net moment, has a gap that is 0.18 eV wider."]}, "run_times": {"this_property": ["HSE06 single point with band energies (10 atoms, 36 k-points, bands at 3 k-points, spin-polarised): 60 s on 16 vCPUs (Intel Xeon).", "r²SCAN+U single point with independent-particle optics (10 atoms, 192 k-points, 78 bands, k·p interpolation between the k-points, spin-polarised): 91 s on 16 vCPUs (Intel Xeon).", "r²SCAN+U single point with independent-particle optics (10 atoms, 192 k-points, 1 k-point for the optics, 22 empty bands, spin-polarised): 40 s on 16 vCPUs (Intel Xeon).", "Together these used 51 vCPU-minutes."]}}